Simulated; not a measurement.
{"formula": "Sr2C3", "space_group": "Fdd2", "property": "large polarons", "method": {"name": "r²SCAN, by Fröhlich's model and Feynman's solution of it, from the band masses, the Born charges and the vibrations at Γ", "program": "dft", "known_error": "In our tests on six simple semiconductors and halides, the electrons' coupling lay within 20% of the value that follows from measurements in five (listed by Devreese, arXiv:cond-mat/0004497) and was half of it in CuCl (whose measured phonon we took from memory), and holes, edges of d or f bands and compounds of Pb, Bi or Po weren't tested."}, "notes": ["Masses are in electron masses, at the polar phonons' energy from each band edge, and α is the Fröhlich coupling. The model leaves out short-range forces, which can trap a carrier whatever its α.", "Here k is in the reciprocal vectors of the cell that is given.", "The remaining notes are on the crystal's structure and ground state.", "The gap in r²SCAN is typically 20 to 30% too narrow, by our tests."], "caution": "Some of these results are doubtful; see the notes after them.", "structure": {"cell": {"a": 10.447, "b": 17.592, "c": 4.109}, "sites": [["Sr", "16b", 0.1092, 0.1886, 0], ["C", "8a", 0, 0, 0.2448], ["C", "16b", 0.1037, 0.0438, 0.2431]], "relaxed_in": "r²SCAN", "starting_structure": "a guess, made by putting other elements into another crystal's structure, and relaxing or resizing it with learned potentials"}, "values": {"electron_frohlich_coupling": 1.84, "electron_polaron_binding_meV": 92, "electron_polaron_mass_m_e": 2.2, "hole_frohlich_coupling": 1.66, "hole_polaron_binding_meV": 83, "hole_polaron_mass_m_e": 1.7, "mean_longitudinal_polar_phonon_meV": 49}, "ground_state": {"method": "r²SCAN", "program": "dft", "energy_above_hull_meV_per_atom": 22, "magnetic_order": "none"}, "notes_on_the_results": {"notes": ["ε∞ is 6.12 and ε₀ is 13.0, and 1/ε∞ − 1/ε₀, as a mean over directions, is 0.0866. The longitudinal polar modes that screen most lie between 38 and 46 meV.", "Electrons, at a point near k = (0.98, 1, 0.37): the conductivity mass is 1.4, and α uses ⟨√m⟩² = 1.6. Summed over the polar modes, α is 1.84, and with a mean phonon of 49 meV the length √(ħ/2mω) is 7.0 Å. The polaron is bound by 92.1 meV, and its mass is 2.2. With the band's anisotropy, the coupling is taken to add to the polaron's mass as α = 2.23 would in a round band. By direction and band, the masses run from about 0.90 to 4.1 or more, so one mass stands for them only roughly.", "Holes, at a point near k = (0.96, 0.92, 0.03): the conductivity mass is 1.2, and α uses ⟨√m⟩² = 1.3. Summed over the polar modes, α is 1.66, and with a mean phonon of 49 meV the length √(ħ/2mω) is 7.9 Å. The polaron is bound by 82.6 meV, and its mass is 1.7.", "In this method a strain lowers the structure's energy, so it is mechanically unstable, and these values are for it undistorted.", "With so narrow a calculated gap, ε∞ and a light band's mass can be far off, and the polarons' values with them.", "The remaining notes are on the crystal's structure and ground state.", "The crystal lies 22 meV per atom above another structure of this formula, one from our own calculations in space group C2/m."]}, "run_times": {"this_property": ["r²SCAN DFPT Γ-point phonons, permittivity and Born charges with their ground state (10 atoms, 80 k-points, further k-points of its own for the field's response): 31 s on 16 vCPUs (Intel Xeon).", "r²SCAN single point with band energies, 2 runs (10 atoms, 81 k-points): 11 s (bands at 197 k-points) and 14 s (bands at 393 k-points) on 16 vCPUs (Intel Xeon).", "r²SCAN single point with band energies, 2 runs (10 atoms, 81 k-points, bands at 1 k-point): 8 to 10 s each on 4 vCPUs (Intel Xeon).", "Together these used 16 vCPU-minutes."]}}